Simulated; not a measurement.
{"material": "amorphous SiO₂/largely crystalline HfO₂ with an oxide layer of 75% La and 25% P", "family": "dipole layers between amorphous silica and largely crystalline hafnia", "design": {"dopant": "La", "codopant": "P", "share": 25}, "added_cations_1e14_per_cm2": {"La": 5.44, "P": 1.81}, "method": "Learned potentials made this structure. NEP89 quenched the two films, and PET-MAD relaxed them, and then, with every mass set to 25 u, melted the middle of the stack at 5000 K, held it at 3200 K for 4.5 ps, cooled it to 1400 K in 9 ps and then to 100 K, and relaxed it. r²SCAN at 500 eV (PAW, Γ point, dipole correction) then relaxed it for up to 12 steps, towards 0.12 eV/Å. Atoms tagged 0 stayed where the potentials put them, and those tagged 2 moved as one body. The undoped stacks' and crystalline oxides' values were calculated beforehand in the DFT code, with the same PAW files. A threshold shift is the vacuum step of a blank, which is the same stack with a layer of HfO₂, less this stack's. In trials with P alone, no chain of bonds joined the silica to the hafnia in 3 of 16 cells. The shift of such a cell is that of two separate faces with the oxide between them, and not of a bonded gate stack.", "check_against_measurements": "This method missed its check: for six elements, differences between mean shifts were 0.32 V off, where 0.25 was allowed and predicting no change gives 0.44. That supports a large change's direction, and not its size. The other quantities are unchecked. No measured shift was compared for P.", "limits": "There is no silicon channel, gate metal or fixed charge, and the layer was put at the interface by hand. The potentials have no explicit long-range electrostatics. PET-MAD's energies favour large dipoles more than r²SCAN's do, so it probably exaggerates differences between layers. The slab's free faces can set its gap. The melt's height is fixed by an assumed volume for each oxide, which the added thickness mostly repeats.", "note": "This is one small glass. Its step scatters from glass to glass by 0.6 to 1.2 V, depending on the layer, so only the mean of many is a prediction. A state's shares are as the DFT code divides it among the atoms, and another division would give other shares.", "zero_of_the_shifts": "The blank only adds HfO₂ to HfO₂, which should shift nothing, yet its vacuum step lies 0.26 ± 0.05 V from that of the stack with no layer, for an unknown cause. So the zero of these shifts is unsure by about that much, and those from the blank were mostly more negative than the measured ones.", "threshold_shift_of_all_cells_V": {"mean": -0.515, "standard_error": 0.074, "cells": 128, "mean_from_the_stack_with_no_layer": -0.25}, "r2SCAN": {"vacuum_step_hafnia_less_silica_eV": -1.741, "slab_gap_eV": 3.824, "highest_filled_state_shares": {"O": 0.95, "Si": 0.02, "Hf": 0.01, "La": 0.02, "P": 0.0}, "lowest_empty_state_shares": {"O": 0.39, "Si": 0.0, "Hf": 0.6, "La": 0.0, "P": 0.0}, "threshold_shift_V": 0.216, "largest_force_left_eV_per_angstrom": 0.113, "dopants": {"La": {"effective_coordination_number": 4.94, "oxygen_bond_angstrom": 2.401, "share_of_its_oxygens_on_Si": 0.42, "share_of_its_oxygens_on_Hf": 0.54}, "P": {"effective_coordination_number": 3.99, "oxygen_bond_angstrom": 1.539, "share_of_its_oxygens_on_Si": 0.12, "share_of_its_oxygens_on_Hf": 0.5}}, "Si_O_Si_bridges": 41, "oxygens_on_one_Si": 14, "O_O_bonds": 0}, "structure_from_the_learned_potentials": {"cell_angstrom": [10.5, 10.5, 30.0], "elements": "O Si Si O O O Si O O O O Si O Si Si O Si Si O O O Si Si O O O O O O O O O Si O O O Si Si O O O Si O O O O Si O Si O Si O O O O Si O O Si Si O O Si Si O O Si O Si O O O Hf O O Hf O O Hf O O O Hf Hf Hf O O Hf O O Hf O O Hf O O O Hf O O O O O O Hf Hf O O O O O O O O O O O Hf Hf O O O O O O Hf Hf O O Hf O O Hf Hf Hf O O O O Hf O Hf Hf Hf La O O O La La La O O O O P O O La O O P O O O La", "tags": "1101111001111010111110111011011110010100000000110000011001111100100100001221221122211221221112221111111221112112122212211121221222112222211112211111111111111111111111", "positions_angstrom": [[1.074, 2.43, 9.93], [1.792, 8.071, 9.438], [0.545, 3.571, 8.913], [10.058, 9.626, 13.554], [0.125, 4.78, 9.979], [8.025, 0.613, 13.11], [3.479, 10.148, 11.103], [4.433, 6.752, 5.326], [5.133, 9.379, 5.822], [9.427, 10.11, 10.794], [4.873, 5.547, 9.532], [10.147, 6.213, 10.546], [3.707, 8.281, 14.753], [8.955, 9.348, 6.963], [2.895, 7.822, 16.085], [5.259, 4.156, 5.382], [6.257, 6.438, 13.65], [4.657, 9.025, 13.697], [3.325, 5.171, 13.337], [0.072, 1.606, 12.386], [6.384, 5.638, 12.258], [8.358, 6.497, 8.216], [3.661, 3.711, 12.781], [6.997, 3.066, 12.506], [2.487, 0.853, 11.44], [4.256, 7.725, 7.763], [8.766, 6.62, 9.771], [9.886, 6.308, 12.114], [6.817, 6.023, 8.14], [3.86, 1.277, 20.821], [5.836, 7.963, 13.232], [5.361, 10.388, 14.106], [6.118, 0.145, 9.449], [9.848, 2.943, 7.939], [9.446, 10.3, 8.177], [3.72, 9.244, 12.394], [4.066, 5.213, 5.76], [1.382, 2.022, 11.513], [5.896, 3.523, 7.792], [5.955, 1.586, 5.867], [10.474, 4.151, 5.649], [6.244, 3.152, 6.246], [1.408, 8.662, 8.0], [2.59, 8.597, 5.759], [10.284, 9.016, 6.037], [8.441, 7.936, 7.536], [6.243, 4.137, 11.613], [7.417, 1.185, 9.515], [6.064, 0.06, 6.48], [7.864, 3.404, 6.06], [1.165, 8.214, 6.466], [2.559, 4.74, 5.312], [1.379, 4.453, 7.816], [7.171, 9.365, 9.68], [4.435, 2.702, 13.799], [1.242, 4.994, 6.264], [0.971, 6.608, 6.295], [2.54, 6.636, 9.362], [9.628, 0.72, 13.428], [8.532, 10.44, 9.543], [4.926, 0.202, 10.542], [6.923, 4.165, 10.129], [9.262, 3.897, 6.724], [3.867, 6.323, 8.553], [2.739, 9.195, 10.05], [5.434, 0.229, 7.98], [4.122, 8.143, 6.165], [0.526, 7.599, 10.315], [6.134, 4.733, 8.854], [9.126, 5.378, 7.366], [7.634, 10.082, 6.323], [3.843, 5.244, 7.359], [7.267, 2.079, 19.192], [5.625, 7.686, 22.871], [5.624, 10.41, 22.677], [2.066, 9.98, 20.508], [9.124, 7.686, 22.869], [7.376, 5.2, 24.632], [0.535, 2.062, 19.228], [7.628, 8.956, 20.524], [9.127, 10.409, 22.678], [0.374, 2.759, 24.682], [9.124, 3.907, 24.259], [9.179, 10.167, 20.516], [6.255, 1.674, 13.743], [3.873, 5.2, 24.632], [9.122, 2.435, 22.869], [1.658, 4.701, 16.909], [3.874, 8.008, 24.684], [7.374, 2.758, 24.688], [0.364, 7.475, 19.383], [9.155, 1.185, 18.994], [1.694, 0.53, 18.869], [9.126, 9.156, 24.261], [0.375, 8.008, 24.684], [0.375, 10.451, 24.635], [9.35, 6.061, 19.015], [2.019, 4.876, 20.608], [7.481, 3.36, 17.74], [5.645, 8.532, 19.044], [7.341, 6.192, 20.998], [2.548, 3.029, 19.466], [0.512, 4.388, 15.254], [0.373, 5.201, 24.632], [2.125, 3.906, 24.259], [9.076, 4.948, 20.62], [3.776, 6.238, 20.91], [3.936, 9.17, 20.707], [7.374, 10.449, 24.635], [2.128, 8.365, 19.19], [9.836, 1.245, 14.97], [9.126, 5.16, 22.675], [5.137, 3.024, 19.356], [2.125, 10.409, 22.678], [5.625, 5.16, 22.676], [5.625, 2.435, 22.872], [9.59, 8.818, 18.559], [5.625, 3.907, 24.259], [7.374, 6.571, 23.159], [1.759, 5.774, 18.804], [0.398, 1.016, 21.058], [0.252, 3.737, 20.498], [2.125, 2.435, 22.87], [0.317, 3.284, 17.666], [3.874, 2.759, 24.685], [3.874, 1.32, 23.16], [5.75, 4.926, 20.576], [7.375, 8.008, 24.686], [2.124, 5.16, 22.676], [2.125, 9.156, 24.26], [6.041, 0.606, 18.873], [3.297, 3.802, 16.79], [0.374, 6.57, 23.158], [5.625, 9.157, 24.261], [0.373, 1.32, 23.159], [2.124, 7.687, 22.868], [3.874, 10.45, 24.636], [0.304, 8.924, 20.857], [8.013, 8.199, 16.142], [3.994, 7.513, 19.243], [5.481, 5.843, 18.866], [7.374, 1.321, 23.161], [3.874, 6.571, 23.158], [5.858, 9.969, 20.47], [5.467, 4.148, 16.468], [3.902, 3.779, 21.24], [7.881, 6.797, 14.009], [5.653, 5.766, 14.926], [8.547, 8.571, 12.163], [1.21, 5.802, 13.675], [9.061, 3.27, 15.989], [10.026, 7.22, 15.138], [4.662, 3.749, 11.478], [6.853, 2.5, 15.351], [8.248, 5.706, 16.256], [3.88, 2.664, 20.166], [1.738, 8.916, 16.349], [2.12, 3.252, 12.279], [7.481, 7.428, 18.449], [0.434, 6.241, 21.066], [2.129, 6.4, 15.809], [8.557, 6.941, 15.428], [7.456, 3.713, 20.489], [7.435, 0.994, 21.051], [3.919, 7.503, 17.266], [10.211, 9.567, 16.105]]}, "structure_after_r2SCAN": {"cell_angstrom": [10.5, 10.5, 30.0], "elements": "O Si Si O O O Si O O O O Si O Si Si O Si Si O O O Si Si O O O O O O O O O Si O O O Si Si O O O Si O O O O Si O Si O Si O O O O Si O O Si Si O O Si Si O O Si O Si O O O Hf O O Hf O O Hf O O O Hf Hf Hf O O Hf O O Hf O O Hf O O O Hf O O O O O O Hf Hf O O O O O O O O O O O Hf Hf O O O O O O Hf Hf O O Hf O O Hf Hf Hf O O O O Hf O Hf Hf Hf La O O O La La La O O O O P O O La O O P O O O La", "tags": "1101111001111010111110111011011110010100000000110000011001111100100100001221221122211221221112221111111221112112122212211121221222112222211112211111111111111111111111", "positions_angstrom": [[1.133, 2.446, 9.931], [1.799, 8.069, 9.436], [0.545, 3.571, 8.913], [10.407, 9.596, 13.527], [0.137, 4.768, 9.976], [8.323, 0.534, 13.262], [3.557, 10.093, 11.123], [4.433, 6.752, 5.326], [5.133, 9.379, 5.822], [9.465, 10.198, 10.787], [4.875, 5.548, 9.537], [10.179, 6.197, 10.554], [4.042, 8.225, 14.79], [8.955, 9.348, 6.963], [3.286, 7.751, 16.146], [5.259, 4.156, 5.382], [6.498, 6.355, 13.672], [4.91, 8.938, 13.644], [3.59, 5.05, 13.391], [0.245, 1.636, 12.434], [6.706, 5.4, 12.396], [8.358, 6.497, 8.216], [3.876, 3.604, 12.761], [7.162, 2.782, 12.28], [2.562, 0.803, 11.416], [4.256, 7.725, 7.763], [8.792, 6.597, 9.78], [10.049, 6.275, 12.141], [6.817, 6.023, 8.14], [4.391, 1.237, 20.926], [5.997, 7.809, 13.097], [5.707, 10.262, 14.018], [6.15, 0.138, 9.433], [9.848, 2.943, 7.939], [9.446, 10.3, 8.177], [3.86, 9.221, 12.433], [4.066, 5.213, 5.76], [1.517, 2.021, 11.491], [5.896, 3.523, 7.792], [5.955, 1.586, 5.867], [10.474, 4.151, 5.649], [6.244, 3.152, 6.246], [1.408, 8.662, 8.0], [2.59, 8.597, 5.759], [10.284, 9.016, 6.037], [8.441, 7.936, 7.536], [6.436, 4.005, 11.575], [7.426, 1.203, 9.485], [6.064, 0.06, 6.48], [7.864, 3.404, 6.06], [1.165, 8.214, 6.466], [2.559, 4.74, 5.312], [1.379, 4.453, 7.816], [7.219, 9.375, 9.654], [4.659, 2.531, 13.698], [1.242, 4.994, 6.264], [0.971, 6.608, 6.295], [2.526, 6.62, 9.348], [9.929, 0.672, 13.496], [8.548, 10.47, 9.538], [4.98, 0.162, 10.541], [7.022, 4.189, 10.072], [9.262, 3.897, 6.724], [3.867, 6.323, 8.553], [2.795, 9.122, 10.098], [5.434, 0.229, 7.98], [4.122, 8.143, 6.165], [0.509, 7.622, 10.295], [6.134, 4.733, 8.854], [9.126, 5.378, 7.366], [7.634, 10.082, 6.323], [3.843, 5.244, 7.359], [7.795, 2.013, 19.274], [6.166, 7.622, 22.961], [6.165, 10.345, 22.768], [2.592, 9.923, 20.596], [9.666, 7.621, 22.96], [7.918, 5.135, 24.722], [1.062, 2.016, 19.307], [8.16, 8.898, 20.593], [9.668, 10.345, 22.768], [0.915, 2.695, 24.772], [9.666, 3.842, 24.349], [9.703, 10.119, 20.612], [6.522, 1.612, 13.742], [4.415, 5.136, 24.723], [9.664, 2.371, 22.96], [2.099, 4.631, 16.949], [4.415, 7.944, 24.775], [7.915, 2.694, 24.778], [0.892, 7.436, 19.443], [9.684, 1.126, 19.098], [2.255, 0.502, 18.983], [9.667, 9.092, 24.351], [0.916, 7.944, 24.774], [0.917, 10.386, 24.725], [9.876, 5.999, 19.101], [2.55, 4.842, 20.679], [7.947, 3.21, 17.761], [6.16, 8.49, 19.095], [7.87, 6.129, 21.091], [3.08, 2.986, 19.577], [0.919, 4.318, 15.301], [0.915, 5.136, 24.723], [2.666, 3.842, 24.349], [9.62, 4.898, 20.708], [4.312, 6.183, 20.975], [4.47, 9.113, 20.794], [7.916, 10.384, 24.725], [2.657, 8.31, 19.299], [10.197, 1.152, 15.048], [9.668, 5.095, 22.765], [5.664, 2.978, 19.471], [2.667, 10.344, 22.768], [6.166, 5.096, 22.767], [6.166, 2.371, 22.962], [10.112, 8.744, 18.591], [6.166, 3.842, 24.35], [7.915, 6.507, 23.249], [2.256, 5.702, 18.866], [0.931, 0.959, 21.149], [0.78, 3.684, 20.576], [2.666, 2.37, 22.96], [0.781, 3.211, 17.735], [4.416, 2.695, 24.776], [4.416, 1.255, 23.251], [6.281, 4.879, 20.657], [7.916, 7.943, 24.777], [2.665, 5.095, 22.766], [2.666, 9.091, 24.35], [6.546, 0.559, 18.976], [3.742, 3.754, 16.847], [0.915, 6.506, 23.248], [6.167, 9.092, 24.351], [0.914, 1.256, 23.25], [2.665, 7.622, 22.958], [4.416, 10.386, 24.726], [0.808, 8.865, 20.928], [8.395, 8.158, 16.218], [4.52, 7.464, 19.286], [6.015, 5.792, 18.941], [7.915, 1.256, 23.251], [4.415, 6.507, 23.249], [6.381, 9.906, 20.548], [5.926, 4.168, 16.575], [4.435, 3.725, 21.358], [8.094, 6.846, 14.061], [5.904, 5.773, 14.998], [8.79, 8.604, 12.188], [1.504, 5.756, 13.683], [9.483, 3.211, 16.017], [10.316, 7.135, 15.108], [4.838, 3.722, 11.442], [7.201, 2.621, 15.243], [8.548, 5.653, 16.258], [4.406, 2.624, 20.276], [2.142, 8.845, 16.472], [2.324, 3.221, 12.237], [8.014, 7.382, 18.54], [0.976, 6.195, 21.15], [2.481, 6.352, 15.87], [8.846, 6.902, 15.44], [8.005, 3.672, 20.521], [7.962, 0.933, 21.15], [4.337, 7.434, 17.316], [10.614, 9.48, 16.122]]}, "run_times": ["melt and quench of 2 cells with the learned potential PET-MAD, 64 runs (166 atoms): 2,518 to 6,995 s each on 4 vCPUs (AMD EPYC, Intel Xeon).", "r²SCAN relaxation, 128 runs (166 atoms): 120 to 967 s each on 16 vCPUs (AMD EPYC, Intel Xeon).", "HSE06 single point, 4 runs (166 atoms): 465 to 1,938 s each on 16 vCPUs (AMD EPYC, Intel Xeon)."]}